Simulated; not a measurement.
{"formula": "KBa2CeF8", "space_group": "I-4m2", "property": "Bader charges", "method": {"name": "r²SCAN+U (U = 1 eV on Ce), with Bader's analysis of the density", "program": "our DFT code", "known_error": "In our tests on over 100 crystals, our DFT code's and VASP's mean charges of an element differed by 0.01 e in the median, and by about 0.3 e at most, in perchlorates, where our DFT code's match a calculation with all the electrons."}, "notes": ["A Bader charge is not an oxidation state: in a salt it's usually smaller, and in an alloy it also counts how the atoms share the space.", "Our own script averages the atoms' charges, and gives any maximum of the density on a bond between two like atoms of a non-metal or metalloid to those atoms.", "The remaining notes are on the crystal's structure and ground state.", "In our tests on UO₂, CeO₂ and CeF₃, the gap in r²SCAN+U was about 1 to 3 eV too narrow (against the measured gaps in Chen and Kaltsoyannis, J. Phys. Chem. C 126, 11426, 2022; Lukens et al., Chemical Science, 2023; and Itoh et al., Journal of Luminescence, 2009).", "r²SCAN+U can choose the wrong magnetic order, or give one to a crystal that really has none."], "caution": "The crystal's structure or ground state is in some doubt; see the notes after the results.", "values": {"mean_charges_e": {"K": 0.89, "Ba": 1.72, "Ce": 2.36, "F": -0.84}, "mean_basin_volumes_Å3": {"K": 18.7, "Ba": 24.0, "Ce": 17.7, "F": 16.1}}, "structure": {"cell": {"a": 6.026, "c": 12.124}, "sites": [["K", "2a", 0, 0, 0], ["Ba", "2b", 0, 0, 0.5], ["Ba", "2c", 0, 0.5, 0.25], ["Ce", "2d", 0, 0.5, 0.75], ["F", "16j", 0.2299, 0.2626, 0.6347]], "relaxed_in": "r²SCAN+U (U = 1 eV on Ce)", "starting_structure": "a calculated one from the Alexandria database"}, "ground_state": {"method": "r²SCAN+U", "program": "our DFT code", "energy_above_hull_meV_per_atom": 15, "magnetic_order": "ferromagnetic", "kind_of_order_is_decided_in_this_method": false}, "notes_on_the_results": {"notes": ["The basins leave out 3% of the cell, where the density is under 0.001 electrons per bohr³.", "The remaining notes are on the crystal's structure and ground state.", "The magnetic order is undecided, since the lowest states are too close to rank with confidence.", "An order of the f orbitals strains the crystal by up to 0.4% and shifts atoms by up to 0.02 Å, which is averaged out in the structure that is given."]}, "run_times": {"this_property": ["Our DFT code, r²SCAN+U single point with Bader charges (12 atoms, 180 k-points, spin-polarised): 2.0 min on 4 vCPUs (Intel Xeon)."]}}